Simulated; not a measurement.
{"formula": "In7S10", "space_group": "R32", "property": "second-order optical susceptibility", "method": {"name": "r²SCAN perturbation theory to third order, for the electrons at low frequency with the ions held, on the structure from r²SCAN+rVV10", "program": "The DFT code, with our own scripts for the figures over directions", "known_error": "In our tests on 17 crystals with gaps over 1.5 eV in r²SCAN, a main entry was typically 15% from the one measured with infrared light and at worst 3 times it, in NaNO₂, and small entries were far rougher."}, "notes": ["The response has local fields but no excitons, and keeps r²SCAN's own gap, which is about 2.1 eV on its k-mesh, though a mesh can miss the band edges.", "d is half of χ⁽²⁾, in Voigt's notation with x along a and z along c. Symmetry, and Kleinman's at low frequency, gives the entries that aren't listed, and all change sign in the inverted crystal.", "A powder's d is Kurtz and Perry's root mean square over orientations, which ignores phase matching. The largest d is a size, without its sign.", "Miller's ratio is the powder's d over the cube of the mean linear susceptibility.", "The remaining notes are on the crystal's structure and ground state.", "The gap in r²SCAN+rVV10 is typically 20 to 30% too narrow, by our tests."], "structure": {"cell": {"a": 13.329, "c": 17.435}, "sites": [["In", "6c", 0, 0, 0.0782], ["In", "18f", -0.0034, 0.5718, 0.7475], ["In", "18f", 0.0937, 0.8954, 0.27], ["S", "6c", 0, 0, 0.3274], ["S", "9d", 0.3963, 0, 0], ["S", "9e", 0.8336, 0, 0.5], ["S", "18f", 0.0342, 0.5759, 0.3948], ["S", "18f", 0.0482, 0.1934, 0.1324]], "relaxed_in": "r²SCAN+rVV10", "starting_structure": "a guess, made by putting other elements into another crystal's structure, and relaxing or resizing it with learned potentials"}, "values": {"powder_d_pm_per_V": 3.11, "largest_d_with_pump_and_harmonic_polarised_alike_pm_per_V": 4.5, "light_polarised_for_that_d": "along a", "d_pm_per_V": {"d11": 4.5}, "refractive_indices_for_light_polarised": {"across c": 2.297, "along c": 2.392}, "miller_ratio_pm_per_V": 0.036}, "ground_state": {"method": "r²SCAN+rVV10", "program": "dft", "energy_above_hull_meV_per_atom": 64, "magnetic_order": "none"}, "run_times": {"this_property": ["r²SCAN DFPT Raman tensors and χ⁽²⁾ with their ground state (34 atoms, 3×3×3 k-mesh, further k-points of its own for the field's response): 8.3 min on 16 vCPUs (AMD EPYC)."]}}